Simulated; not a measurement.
{"formula": "TiNbN2", "space_group": "P4/mmm", "property": "relaxed structure and formation energy", "method": {"name": "r²SCAN", "program": "dft", "known_error": "On compounds other than oxides and halides in our tests, it missed measured formation enthalpies by 0.06 eV per atom and volumes by 1.6% on average. Its competing phases and elements may have used one too. Put on one zero, their energies agreed within 0.13 meV per atom in nine of ten, but about one magnetic run in fifty ended in another state."}, "notes": ["A learned potential took the relaxation's first steps, and DFT finished it. No distortion of lower symmetry was looked for, except any that an order of spins or orbitals brings, so the crystal may be unstable against one.", "The hull is built from a list of measured and predicted phases of these elements, in the same method. Most of those were relaxed by a learned potential and then loosely by DFT, which in a few left the potential's cell as it was.", "In our tests the cohesive energies of 22 transition metals missed by 0.4 eV per atom on average, and a compound carries its elements' errors in proportion.", "The states at the Fermi level are averaged over about 0.1 eV.", "A label such as N1 counts that element's sites, in the structure's order.", "The formation energy is relative to ω-Ti (lower in r²SCAN than its usual form), bcc Nb and N₂ molecules.", "The relaxed crystal is itself among the listed phases, one from the Materials Project."], "values": {"formation_energy_eV_per_atom": -1.521, "energy_above_hull_meV_per_atom": 119, "cohesive_energy_eV_per_atom": 6.69, "band_gap_eV": 0.0, "states_at_fermi_level_per_eV_per_atom": 0.44, "unenhanced_sommerfeld_coefficient_mJ_per_K2_per_mol_of_atoms": 1.03, "density_g_per_cm3": 6.9, "volume_Å3_per_atom": 10.16, "magnetic_order": "none", "dimensions_of_bonding": 3, "is_polar": false, "nearest_neighbours_Å": {"Nb–N": 2.16, "Ti–N": 2.16}, "neighbours": {"Ti": "6 N (2 at 2.16 and 4 at 2.17 Å), 8 Nb at 3.06 Å and 4 Ti at 3.07 Å [TiN₆ octahedron]", "Nb": "6 N (2 at 2.16 and 4 at 2.17 Å), 8 Ti at 3.06 Å and 4 Nb at 3.07 Å [NbN₆ octahedron]", "N1": "2 Ti at 2.16 Å and 4 Nb at 2.17 Å", "N2": "2 Nb at 2.16 Å and 4 Ti at 2.17 Å"}, "lowest_mixture_of_other_formulas": [{"formula": "TiN", "space_group": "Fm-3m", "share_of_atoms": 0.5, "formation_energy_eV_per_atom": -1.943, "structure_is_from": "the Materials Project"}, {"formula": "NbN", "space_group": "P-62m", "share_of_atoms": 0.5, "formation_energy_eV_per_atom": -1.338, "structure_is_by_analogy": true}], "energy_above_that_mixture_meV_per_atom": 119}, "structure": {"cell": {"a": 3.066, "c": 4.324}, "sites": [["Ti", "1a", 0, 0, 0], ["Nb", "1d", 0.5, 0.5, 0.5], ["N", "1b", 0, 0, 0.5], ["N", "1c", 0.5, 0.5, 0]], "relaxed_in": "r²SCAN", "before_relaxation": {"source": "an ordered model of a disordered alloy, made by putting other elements into a structure from the Materials Project or the Crystallography Open Database and relaxing it with the learned potential PET-OMat", "space_group": "P4/mmm", "cell": {"a": 3.091, "c": 4.358}, "sites": [["Ti", "1a", 0, 0, 0], ["Nb", "1d", 0.5, 0.5, 0.5], ["N", "1b", 0, 0, 0.5], ["N", "1c", 0.5, 0.5, 0]]}}, "notes_on_the_results": {"notes": ["Another structure of this formula, one from the Materials Project in space group R-3m, lies 20 meV per atom below the crystal. That structure has a formation energy of −1.541 eV per atom and 10.1 Å³ per atom, and is listed with 4 atoms in its primitive cell. On its own mesh of k-points, that structure's gap is zero in r²SCAN.", "No lower state came from starting with parallel or opposed spins."]}, "run_times": {"relaxation_and_ground_state": ["The learned potential PET-MAD, first guess at the structure, which DFT may not use (4 atoms): 12 s on 4 vCPUs (AMD EPYC).", "r²SCAN single point, 11 runs: from 4 s (4 atoms, 768 k-points, spin-polarised, light settings) to 9 s (8 atoms, 384 k-points, spin-polarised, light settings) on 4 vCPUs (AMD EPYC), summing to 69 s.", "r²SCAN relaxation (4 atoms, 864 k-points, 4 steps): 9 s on 4 vCPUs (AMD EPYC).", "r²SCAN relaxation (4 atoms, 4,950 k-points, 5 steps): 5 s on 16 vCPUs (AMD EPYC).", "r²SCAN single point with band energies (4 atoms, 1,134 k-points, bands at 442 k-points): 5 s on 4 vCPUs (AMD EPYC).", "Together these used 7.7 vCPU-minutes."]}}